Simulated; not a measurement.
{"formula": "Pd3PtAs2", "space_group": "Cmc2_1", "property": "orbital make-up of the electronic states", "method": {"name": "r²SCAN, with Löwdin's projections of the states", "program": "our DFT code", "known_error": "In our tests on 61 crystals, our DFT code and VASP agreed within 0.05 eV on a centre and 1 point on a share nine times in ten, but another choice of orbitals often changes a share by 10 to 60% of itself, and typically moves a centre by 0.1 eV, or by 0.3 for an early metal's d and 0.7 for a metal's p."}, "notes": ["Our DFT code projects the states on free atoms' orbitals, made orthogonal by Löwdin's method, and our own script averages over energy, so counts and shares are approximate.", "A shell's centre is the mean energy of the middle 80% of its filled states, over all its element's atoms, and its marks are the means around their 10% and 90% points. Its count includes its share of the bonds, so a formally empty shell has one too.", "Energies are from the Fermi level, and states are counted down to −12 eV, or −17 for As 4s and As 4p. A shell may have gaps between its marks, so its centre is a mean and needn't be a level. Weight in a distant band can pull a mark far out, and the centre too.", "Densities of states are of both spins, and are converged to about 5%, except beside narrow peaks and in dips. Those at the Fermi level are averaged over about 0.1 eV, so beside a steep edge they take in its tail.", "The rest of the states lies in shells that aren't named, such as most elements' outer s, or in no orbital, as between the atoms. Most metals' empty p shells aren't projected on, so their neighbours' counts and shares take in part of that weight.", "These states are calculated without spin–orbit coupling, which would split Pt 5d."], "values": {"filled_shells": {"Pd 4d": {"electrons_per_atom": 9.2, "centre_eV": -3.1, "lower_mark_eV": -5.3, "upper_mark_eV": -1.4}, "Pt 5d": {"electrons_per_atom": 8.8, "centre_eV": -3.78, "lower_mark_eV": -6.0, "upper_mark_eV": -1.5}, "As 4s": {"electrons_per_atom": 1.7, "centre_eV": -11.97, "lower_mark_eV": -13.1, "upper_mark_eV": -4.0}, "As 4p": {"electrons_per_atom": 3.4, "centre_eV": -4.86, "lower_mark_eV": -6.9, "upper_mark_eV": -0.9}}, "states_at_the_fermi_level_per_eV_per_atom": 0.31, "mean_states_per_eV_per_atom_in_ranges_from_the_fermi_level": {"−1.5 to 0 eV": 0.6, "−0.3 to 0 eV": 0.35, "0 to 0.3 eV": 0.28, "0 to 1.5 eV": 0.38}, "shares_at_the_fermi_level_percent": {"As 4p": 36, "Pd 4d": 35, "Pt 5d": 13, "As 4s": 6, "the rest": 10}, "states_at_the_fermi_level_per_eV_per_atom_of_its_element": {"Pd 4d": 0.22, "Pt 5d": 0.25, "As 4s": 0.056, "As 4p": 0.34}}, "structure": {"cell": {"a": 3.551, "b": 16.859, "c": 6.386}, "sites": [["Pd", "4a", 0, 0.0415, 0], ["Pd", "4a", 0, 0.1609, 0.3682], ["Pd", "4a", 0, 0.4181, 0.159], ["Pt", "4a", 0, 0.319, 0.5218], ["As", "4a", 0, 0.1982, 0.7562], ["As", "4a", 0, 0.4412, 0.7806]], "relaxed_in": "r²SCAN", "starting_structure": "a calculated one, made by putting other elements into a structure from the Materials Project or the Crystallography Open Database and relaxing it with the learned potential PET-OMat"}, "ground_state": {"method": "r²SCAN", "program": "our DFT code", "energy_above_hull_meV_per_atom": 37, "magnetic_order": "none"}, "notes_on_the_results": {"notes": ["Within 1.5 eV of the Fermi level the density of states, per eV and atom and averaged over about 0.1 eV, is highest (1.13) at the lower end of that range. Within 1.5 eV of the Fermi level it is lowest (0.27) at +0.20 eV."]}, "run_times": {"this_property": ["Our DFT code, r²SCAN single point with density of states (12 atoms, 600 k-points, 3,971-point k-mesh for the density of states): 4.1 min on 16 vCPUs (Intel Xeon)."]}}